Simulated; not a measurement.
{"formula": "CuHgPtO4", "space_group": "Imma", "property": "electric field gradients and quadrupole couplings", "method": {"name": "r²SCAN+U (U = 3 eV on Cu)", "program": "dft", "known_error": "These runs use the DFT code's usual PAW data, as the ground state did."}, "notes": ["The gradients are for atoms at rest. Vzz is the tensor's principal value of largest size. A coupling is the size of eQVzz/h, for the isotope's tabulated quadrupole moment Q (Stone, IAEA, INDC(NDS)-0833, 2021). A site's number counts its element's sites in the structure's order.", "Spin–orbit coupling is left out, which can move the gradients at and beside Hg and Pt. In our tests it moved some heavy elements' by next to nothing, and Bi's in Bi₂Se₃ by over half.", "We haven't compared a gradient at Hg with measurement, so the known error doesn't cover it.", "The gradients are those of the magnetic state, whose order, uneven filling of the orbitals or slight distortion can give a site a gradient or an asymmetry that the structure's symmetry forbids. Where it makes a site's atoms differ, the largest is given. An NQR line leaves out the hyperfine field of that order, which would split it.", "The remaining notes are on the crystal's structure and ground state.", "In our tests on ten oxides and oxychlorides of divalent Cu, the gap in r²SCAN with a U missed measured ones by 0.4 eV on average, and was from 1.0 too narrow to 0.4 too wide.", "r²SCAN+U can choose the wrong magnetic order, or give one to a crystal that really has none.", "Where Cu is beyond divalent, the gap and the moments can be false: r²SCAN with a U gave both to LaCuO₃, whose films are paramagnetic metals (Wang et al., arXiv:2504.07369, 2025)."], "caution": "Some of these results are doubtful; see the notes after them.", "values": {"sites": {"Cu": {"Vzz_1e21_V_per_m2": -13.6, "asymmetry": 0.19, "isotope": "63Cu", "quadrupole_coupling_size_MHz": 72.5, "highest_NQR_line_MHz": 36.5}, "Hg": {"Vzz_1e21_V_per_m2": -8.9, "asymmetry": 0.92, "Vzz_axis": "along c", "isotope": "201Hg", "quadrupole_coupling_size_MHz": 83.3, "highest_NQR_line_MHz": 47.2}, "Pt": {"Vzz_1e21_V_per_m2": null}, "O1": {"Vzz_1e21_V_per_m2": 7.06, "asymmetry": 0.55, "isotope": "17O", "quadrupole_coupling_size_MHz": 4.37, "highest_NQR_line_MHz": 1.25}, "O2": {"Vzz_1e21_V_per_m2": -11.0, "asymmetry": 0.35, "isotope": "17O", "quadrupole_coupling_size_MHz": 6.82, "highest_NQR_line_MHz": 2.0}}}, "structure": {"cell": {"a": 5.737, "b": 6.261, "c": 9.755}, "sites": [["Cu", "4c", 0.25, 0.25, 0.25], ["Hg", "4e", 0, 0.25, 0.6655], ["Pt", "4a", 0, 0, 0], ["O", "8h", 0, 0.0431, 0.2048], ["O", "8i", 0.2235, 0.25, 0.9979]], "relaxed_in": "r²SCAN+U (U = 3 eV on Cu)", "starting_structure": "a calculated one from the Alexandria database"}, "ground_state": {"method": "r²SCAN+U", "program": "dft", "energy_above_hull_meV_per_atom": 0, "magnetic_order": "antiferromagnetic"}, "notes_on_the_results": {"notes": ["In 10²¹ V/m², Vzz comes out as −7.44 (asymmetry 0.59) at Pt. That isn't given as a value, since it's what is left of large parts that cancel, on which our codes have disagreed.", "Where the asymmetry is near 1, Vzz's sign and axis say little.", "The remaining notes are on the crystal's structure and ground state.", "The electrons with a U may settle in several states, and this is the lowest that a search found in this cell."]}, "run_times": {"this_property": ["r²SCAN+U single point with electric field gradients (28 atoms, 128 k-points, spin-polarised): 8.6 min on 16 vCPUs (Intel Xeon)."]}}